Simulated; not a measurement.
{"formula": "MnAu3Zn", "space_group": "P2_1/m", "property": "magnetocrystalline anisotropy and orbital moments", "method": {"name": "r²SCAN with spin–orbit coupling, in the projected form, by second variation, summed by tetrahedra", "program": "dft", "known_error": "On 20 ferromagnetic metals in our tests, given their measured structures and orders, it had the measured easy direction for 16 and the anisotropy constant within a factor of two for 10, but another order can reverse its sign. r²SCAN has no unique form for spins that can tilt. On 60 random magnets with small cells, in the DFT code but with smearing, older PAW data and coarser k-meshes, the spin–orbit part in its multicollinear form, which we trust less, differed from the projected form's by a median of 21%, and had the other sign for 6. In the projected form, second variation came within 10% of self-consistent runs for 56 of the 58 of those that had both."}, "notes": ["With so heavy an element, second variation can be a third off a self-consistent result.", "The anisotropy is for 0 K, and includes the dipolar energy. We haven't tested the orbital moments against measurements.", "An element's sites are numbered as they come in the structure.", "The remaining notes are on the crystal's structure and ground state.", "r²SCAN can give a metal moments that are too large, or that the real one lacks, and can choose the wrong order."], "caution": "The crystal's structure or ground state is in some doubt; see the notes after the results.", "structure": {"cell": {"a": 4.737, "b": 4.713, "c": 7.703, "beta": 107.96}, "sites": [["Mn", "2e", 0.1229, 0.25, 0.2987], ["Au", "2e", 0.5294, 0.25, 0.113], ["Au", "2e", 0.7244, 0.25, 0.5001], ["Au", "2e", 0.9168, 0.25, 0.889], ["Zn", "2e", 0.3219, 0.25, 0.7038]], "relaxed_in": "r²SCAN", "starting_structure": "a calculated one from the Alexandria database"}, "values": {"anisotropy_constant_MJ_per_m3": 1.48, "anisotropy_energy_meV_per_magnetic_atom": 0.75, "easy_axis": "b", "hard_axis": "[−0.20 0 1]", "direction_is_clear_of_the_k_point_error": true, "orbital_moments_μB": {"spins along b": {"Mn": -0.008, "Au1": 0.017, "Au3": 0.004}, "spins along [1 0 0.26]": {"Mn": -0.003, "Au1": 0.008, "Au3": 0.013}}}, "ground_state": {"method": "r²SCAN", "program": "dft", "energy_above_hull_meV_per_atom": 21, "magnetic_order": "antiferromagnetic"}, "notes_on_the_results": {"notes": ["In the calculated order, spins are opposed in all of the Mn–Mn pairs at 4.33 Å and in all at 4.59 Å. The real crystal's pattern can be another.", "Spin–orbit coupling is added to the collinear state by second variation. In r²SCAN the spin moments within atomic spheres are Mn ±4.18, Au1 ±0.03 μB.", "The easiest direction is b. Spins along [1 0 0.26] cost 0.75 meV per magnetic atom more, and along [−0.20 0 1], the hardest, 1.21. The barrier between the first two is K = 1.48 MJ/m³, to within about 0.19 from the k-points and how they are summed.", "In meV per magnetic atom, the energy along [1 0 0.26] less that along b is made of +0.78 from spin–orbit coupling in second variation with smearing, −0.03 from removing the smearing and +0.00 from the dipolar fields between the atoms (without a sample's shape). Half the change in each element's spin–orbit energy is Mn −0.01, Au +0.67, Zn −0.01. That splits what two elements cause together equally between them, and would add up to the first part if second order were exact.", "Orbital moments are means over a site's atoms, projected on orthogonalised (Löwdin) atomic orbitals, in second variation, and positive where parallel to the atom's spin.", "The dipolar part is summed over the spin density of the run without spin–orbit coupling. It leaves out each atom's field on itself, taking an atom to be all the points that lie nearest to it. With touching spheres as the atoms, it would be +0.01 meV per magnetic atom, in place of +0.00.", "In its projected form, r²SCAN sees the spin density only along the direction that is being tested, so a tilt of the spins away from that direction has no exchange field.", "The finest k-mesh has 6,048 points. The directions' energies are summed on it by tetrahedra, which have no smearing but converge more slowly with the k-mesh. The density, the spin and orbital moments and the elements' shares have a Gaussian smearing of 0.1 eV. The PAW data and the cutoff, of 528 eV, are the defaults of the DFT code.", "The remaining notes are on the crystal's structure and ground state.", "Against the structure on which the magnetic orders were first compared, the lowest one's relaxation strains the crystal by up to 1.2% and shifts atoms by up to 0.12 Å."]}, "run_times": {"this_property": ["r²SCAN single point (10 atoms, 224 k-points, spin-polarised): 36 s on 8 vCPUs (Intel Xeon).", "NumPy and SciPy, dipolar sum over the spin density: 5 s on 8 vCPUs (Intel Xeon).", "r²SCAN single point with force-theorem magnetic anisotropy, continued from the converged state, 2 runs (10 atoms, 224 k-points, spin-polarised): 7.4 min (1,792-point k-mesh for the non-self-consistent bands) and 19 min (6,048-point k-mesh for the non-self-consistent bands) on 8 vCPUs (Intel Xeon).", "Together these used 3.7 vCPU-hours."]}}